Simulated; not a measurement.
{"material": "W(110) on C(111) (diamond structure)", "family": "metal films on ceramics with which they would react", "design": {"metal": "W(110)", "substrate": "diamond(111)"}, "interface": "W(110) on C(111) (diamond structure)", "metal_structure": "bcc", "model": "A clean film on a clean face, at 0 K. It is strained to a common cell with at least six of its atoms to a layer, and never to a smaller one or a multiple of that, even where the two lattices match, so it usually meets the face at many different sites. The work of adhesion is the work to part them, or twice the metal's surface energy if that is less. The contact angle follows from it by the Young–Dupré equation.", "method": "r²SCAN+rVV10 with PAW at 450 eV, in the DFT code. The learned potential PET-MAD searched for the face's reconstruction and the film's placing, and DFT relaxed the lowest that it found, with the ceramic's lower half held and the film's outer layers rigid. There is no dipole correction. The ceramic's surface energy is for a slab 32 Å thick, with four times the layers of the one under the film and all its atoms free, by r²SCAN+rVV10, with its own PAW datasets and a smooth cutoff centred on 450 eV, with a dipole correction and 0.05 eV of smearing. A slab half as thick gives the same within 1%. Each material's crystal, the ceramic's surface energy, the metal's and an insulator's band edges were calculated once beforehand, and aren't among this design's timed runs. The crystals and edges are from the DFT code, and a surface energy whose method isn't given above is from the DFT code.", "check_against_measurements": {"summary": "This method failed its check. On 45 pairs that would react, changes in the work of adhesion were 1.3 J/m² from those of liquid drops, mostly read at second hand, where 0.45 was allowed and predicting none gives 0.94. Under half of the large changes had the right sign. The drops' works were divided by 0.78, for temperature. A real drop lies on the products of its reaction, while this film lies on the unreacted crystal. The angle was not scored, and the height and any barrier are unchecked.", "properties": {}}, "caution": "Some of these results are doubtful; see the notes after them.", "work_of_adhesion_J_per_m2": 2.87, "work_to_part_J_per_m2": 2.87, "work_to_part_before_sides_relax_J_per_m2": 4.0, "work_to_part_by_PET_MAD_J_per_m2": 2.35, "given_back_as_sides_relax_J_per_m2": {"film": 0.06, "ceramic": 1.08}, "contact_angle_degrees": 105, "metal_surface_energy_J_per_m2": 3.91, "ceramic_surface_energy_mean_of_both_faces_J_per_m2": 4.15, "first_layer_above_highest_ceramic_atom_angstrom": 2.03, "first_layer_to_nearest_ceramic_atom": {"W–C": {"least_angstrom": 2.15, "mean_angstrom": 2.44, "film_atoms": 8, "film_atoms_near_the_least": 4, "near_means_within_angstrom": 0.35}}, "in_the_top_angstrom_of_a_cell_of_the_bare_face": "4 C", "area_angstrom2": 54.8, "film_principal_strains": [-0.0052, -0.0253], "angle_as_laid_between_film_shortest_in_plane_bond_and_face_shortest_repeat_degrees": 54.2, "k_mesh": [6, 2, 1], "electron_barrier_with_HSE06_edges_eV": 4.16, "ceramic_HSE06_gap_on_its_mesh_eV": 5.34, "barrier_range_over_the_middle_atoms_eV": 0.27, "barrier_definition": "The bulk's HSE06 conduction edge, lined up on the electrostatic potential at the slab's middle atoms, less the slab's r²SCAN+rVV10 Fermi level. The range is the span of those atoms' line-ups. That span is between single sites of a thin, relaxed slab, and isn't the mean's error. In 173 test designs the innermost atoms alone moved the mean by at most about 0.25 eV.", "bulk_HSE06_and_r2SCAN_edges_seconds_on_16_CPUs": 7, "structure_relaxed_by_PET_MAD": {"cell_angstrom": [[3.774, -2.179, 0.0], [6.29, 10.894, 0.0], [0.0, 0.0, 27.077]], "elements": ["C", "C", "C", "C", "C", "C", "C", "C", "C", "C", "C", "C", "C", "C", "C", "C", "C", "C", "C", "C", "C", "C", "C", "C", "C", "C", "C", "C", "C", "C", "C", "C", "C", "C", "C", "C", "C", "C", "C", "C", "C", "C", "C", "C", "C", "C", "C", "C", "C", "C", "C", "C", "C", "C", "C", "C", "C", "C", "C", "C", "C", "C", "C", "C", "C", "C", "C", "C", "C", "C", "C", "C", "C", "C", "C", "C", "C", "C", "C", "C", "W", "W", "W", "W", "W", "W", "W", "W", "W", "W", "W", "W", "W", "W", "W", "W", "W", "W", "W", "W", "W", "W", "W", "W", "W", "W", "W", "W", "W", "W", "W", "W"], "positions_angstrom": [[3.088, 1.123, 5.502], [4.346, 3.302, 5.502], [5.604, 5.48, 5.502], [6.862, 7.659, 5.502], [1.83, -1.056, 5.502], [1.926, 3.247, 6.195], [3.184, 5.425, 6.195], [4.442, 7.604, 6.195], [5.7, 9.783, 6.195], [0.668, 1.068, 6.195], [1.863, 0.378, 5.5], [3.121, 2.557, 5.5], [4.379, 4.736, 5.5], [5.637, 6.915, 5.5], [6.895, 9.094, 5.5], [4.274, 0.439, 6.2], [5.532, 2.618, 6.2], [6.79, 4.796, 6.2], [8.048, 6.975, 6.2], [3.016, -1.74, 6.2], [1.195, 0.762, 7.734], [2.453, 2.941, 7.734], [3.711, 5.12, 7.734], [4.969, 7.299, 7.734], [6.227, 9.478, 7.734], [3.811, 0.705, 7.754], [5.069, 2.884, 7.754], [6.327, 5.063, 7.754], [7.585, 7.242, 7.754], [2.553, -1.474, 7.754], [0.0, 0.0, 8.259], [1.258, 2.179, 8.259], [2.516, 4.358, 8.259], [3.774, 6.537, 8.259], [5.032, 8.715, 8.259], [2.516, -0.0, 8.259], [3.774, 2.179, 8.259], [5.032, 4.358, 8.259], [6.29, 6.537, 8.259], [7.548, 8.715, 8.259], [-0.004, 0.003, 9.911], [1.255, 2.181, 9.914], [2.513, 4.359, 9.913], [3.77, 6.539, 9.91], [5.027, 8.718, 9.908], [2.508, 0.004, 9.74], [3.768, 2.183, 9.74], [5.025, 4.363, 9.74], [6.281, 6.543, 9.742], [7.538, 8.721, 9.742], [2.566, 1.424, 10.312], [3.824, 3.603, 10.312], [5.082, 5.782, 10.32], [6.337, 7.962, 10.325], [1.308, -0.755, 10.32], [4.985, 1.48, 10.353], [6.241, 3.66, 10.346], [7.497, 5.841, 10.336], [8.755, 8.018, 10.336], [3.725, -0.697, 10.346], [1.931, 1.791, 12.707], [3.189, 3.969, 12.705], [4.481, 6.139, 12.751], [5.748, 8.301, 12.786], [0.696, -0.414, 12.75], [4.484, 1.769, 11.852], [5.759, 3.938, 11.835], [7.044, 6.102, 11.824], [8.301, 8.28, 11.824], [3.242, -0.419, 11.836], [0.585, 1.125, 12.753], [1.826, 3.303, 12.786], [3.093, 5.466, 12.75], [4.386, 7.637, 12.701], [5.641, 9.814, 12.701], [3.041, 1.149, 11.819], [4.3, 3.328, 11.819], [5.585, 5.492, 11.828], [6.859, 7.661, 11.843], [1.809, -1.045, 11.827], [4.152, 1.968, 14.899], [6.784, 2.258, 14.785], [5.689, 4.71, 14.87], [8.376, 4.984, 14.783], [7.226, 7.457, 14.898], [9.943, 7.697, 14.78], [8.84, 10.16, 14.871], [5.217, -0.455, 14.787], [3.325, 0.633, 17.049], [6.004, 0.903, 17.11], [4.899, 3.359, 17.048], [7.582, 3.624, 17.097], [6.492, 6.069, 17.047], [9.16, 6.344, 17.113], [8.064, 8.792, 17.047], [10.726, 9.069, 17.098], [4.121, 1.989, 19.341], [6.794, 2.262, 19.341], [5.693, 4.713, 19.341], [8.366, 4.985, 19.341], [7.266, 7.436, 19.341], [9.939, 7.709, 19.341], [8.838, 10.16, 19.341], [5.222, -0.462, 19.341], [3.335, 0.627, 21.576], [6.008, 0.9, 21.576], [4.907, 3.351, 21.576], [7.58, 3.623, 21.576], [6.48, 6.074, 21.576], [9.153, 6.347, 21.576], [8.052, 8.798, 21.576], [10.725, 9.07, 21.576]]}, "structure_relaxed_by_DFT": {"cell_angstrom": [[3.774, -2.179, 0.0], [6.29, 10.894, 0.0], [0.0, 0.0, 27.077]], "elements": ["C", "C", "C", "C", "C", "C", "C", "C", "C", "C", "C", "C", "C", "C", "C", "C", "C", "C", "C", "C", "C", "C", "C", "C", "C", "C", "C", "C", "C", "C", "C", "C", "C", "C", "C", "C", "C", "C", "C", "C", "C", "C", "C", "C", "C", "C", "C", "C", "C", "C", "C", "C", "C", "C", "C", "C", "C", "C", "C", "C", "C", "C", "C", "C", "C", "C", "C", "C", "C", "C", "C", "C", "C", "C", "C", "C", "C", "C", "C", "C", "W", "W", "W", "W", "W", "W", "W", "W", "W", "W", "W", "W", "W", "W", "W", "W", "W", "W", "W", "W", "W", "W", "W", "W", "W", "W", "W", "W", "W", "W", "W", "W"], "positions_angstrom": [[3.088, 1.123, 5.502], [4.346, 3.302, 5.502], [5.604, 5.48, 5.502], [6.862, 7.659, 5.502], [1.83, -1.056, 5.502], [1.926, 3.247, 6.195], [3.184, 5.425, 6.195], [4.442, 7.604, 6.195], [5.7, 9.783, 6.195], [0.668, 1.068, 6.195], [1.863, 0.378, 5.5], [3.121, 2.557, 5.5], [4.379, 4.736, 5.5], [5.637, 6.915, 5.5], [6.895, 9.094, 5.5], [4.274, 0.439, 6.2], [5.532, 2.618, 6.2], [6.79, 4.796, 6.2], [8.048, 6.975, 6.2], [3.016, -1.74, 6.2], [1.195, 0.762, 7.734], [2.453, 2.941, 7.734], [3.711, 5.12, 7.734], [4.969, 7.299, 7.734], [6.227, 9.478, 7.734], [3.811, 0.705, 7.754], [5.069, 2.884, 7.754], [6.327, 5.063, 7.754], [7.585, 7.242, 7.754], [2.553, -1.474, 7.754], [0.0, 0.0, 8.259], [1.258, 2.179, 8.259], [2.516, 4.358, 8.259], [3.774, 6.537, 8.259], [5.032, 8.715, 8.259], [2.516, 0.0, 8.259], [3.774, 2.179, 8.259], [5.032, 4.358, 8.259], [6.29, 6.537, 8.259], [7.548, 8.715, 8.259], [-0.002, 0.001, 9.907], [1.256, 2.18, 9.91], [2.514, 4.359, 9.91], [3.772, 6.538, 9.907], [5.03, 8.717, 9.906], [2.508, 0.005, 9.736], [3.766, 2.184, 9.737], [5.024, 4.363, 9.736], [6.282, 6.542, 9.739], [7.539, 8.72, 9.739], [2.565, 1.425, 10.312], [3.822, 3.603, 10.313], [5.082, 5.781, 10.317], [6.338, 7.961, 10.323], [1.308, -0.755, 10.316], [4.984, 1.48, 10.351], [6.24, 3.66, 10.344], [7.499, 5.839, 10.338], [8.757, 8.017, 10.339], [3.725, -0.697, 10.344], [1.93, 1.784, 12.714], [3.195, 3.973, 12.715], [4.489, 6.13, 12.748], [5.762, 8.294, 12.787], [0.708, -0.415, 12.747], [4.491, 1.765, 11.849], [5.766, 3.933, 11.833], [7.05, 6.098, 11.826], [8.307, 8.277, 11.826], [3.25, -0.423, 11.833], [0.582, 1.12, 12.752], [1.822, 3.306, 12.795], [3.096, 5.472, 12.751], [4.391, 7.627, 12.713], [5.653, 9.815, 12.714], [3.044, 1.147, 11.82], [4.303, 3.326, 11.82], [5.588, 5.49, 11.826], [6.861, 7.659, 11.842], [1.812, -1.047, 11.826], [4.152, 1.972, 14.862], [6.784, 2.27, 14.802], [5.692, 4.712, 14.834], [8.377, 4.976, 14.8], [7.234, 7.455, 14.859], [9.952, 7.705, 14.801], [8.839, 10.16, 14.834], [5.208, -0.457, 14.801], [3.322, 0.634, 17.039], [5.999, 0.904, 17.093], [4.896, 3.357, 17.04], [7.579, 3.624, 17.081], [6.488, 6.07, 17.038], [9.158, 6.343, 17.093], [8.059, 8.792, 17.039], [10.723, 9.07, 17.081], [4.119, 1.989, 19.329], [6.792, 2.262, 19.329], [5.692, 4.713, 19.329], [8.365, 4.985, 19.329], [7.264, 7.436, 19.329], [9.937, 7.709, 19.329], [8.836, 10.16, 19.329], [5.22, -0.462, 19.329], [3.333, 0.628, 21.565], [6.006, 0.9, 21.565], [4.905, 3.351, 21.565], [7.578, 3.623, 21.565], [6.478, 6.075, 21.565], [9.151, 6.347, 21.565], [8.05, 8.798, 21.565], [10.723, 9.071, 21.565]]}, "notes_on_the_results": {"warnings": ["The ceramic's top, from which the height is taken, is at its highest C, and 0.24 Å above the bare face's. Of the atoms in its outer 1 Å, 10 of 20 C have risen by 0.16 to 0.24 Å. The rest have kept their heights within 0.1 Å.", "The film lies on a thinner slab than the surface energy is for, and wasn't tried on a thicker one.", "By PET-MAD's energies of known phases, these two would react, by 0.18 eV an atom. This is their contact before any new phase has grown."]}, "run_times": ["search of a film's placings with PET-MAD (112 atoms): 51 s on 16 vCPUs (AMD EPYC).", "r²SCAN+rVV10 relaxation of a slab, 5 runs (32 to 112 atoms): 37 to 201 s each on 16 vCPUs (Intel Xeon).", "r²SCAN+rVV10 levels of a slab (112 atoms): 43 s on 16 vCPUs (AMD EPYC)."]}